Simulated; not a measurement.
{"formula": "Sb2S3", "space_group": "Pnma", "property": "a dopant's or impurity's charge states, levels and formation energy", "of": {"defect": "interstitial P"}, "series": ["Guests between the atoms in Sb2S3 (Pnma)", "P between the atoms in different crystals"], "results": {"r²SCAN+rVV10": {"method": {"name": "r²SCAN+rVV10 supercell at one k-point, searched from several starting structures in PBEsol, corrected for its size, and set against HSE06's band edges, with the energies of the states that are stable or nearly so from a larger supercell of 120 atoms at four k-points", "program": "VASP 6.6.1 for the supercells and the alignment of the band edges, and our DFT code for the host's permittivities, gap in HSE06 and competing phases, with our own scripts for the search, the relaxations and the size correction", "known_error": "As it's run here, against 10 measured levels of interstitials (all in Si or Ge), this method was 0.08 eV off on average, or 7% of the gap (18% at worst), where guessing mid-gap is 27% off. Any that it didn't find in the gap (2) count as at its edge. That passed our mark. The tests of the method as it's run here weren't blind: the calculation, and our rules for which values count, were refined after results on those cases had been seen, though nothing was fitted to them. Formation energies were checked only for 8 interstitial 3d metals in Si, and were 0.43 eV (16%) from measured ones on average, and mostly too low.", "formation_energies": "They are VASP's, all raised by 0.03 eV, which is our DFT code's difference from it on single points at a charge of +3, each with its own elements. That is because VASP's PAW files here are lighter."}, "values": {"host_band_gap_in_HSE06_eV": 1.83, "stable_charges": [5, 3, 1, -1, -3], "transition_levels": [{"charges": "+5/+3", "above_valence_band_eV": 0.61, "below_conduction_band_eV": 1.22}, {"charges": "+3/+1", "below_conduction_band_eV": 0.86}, {"charges": "+1/-1", "above_valence_band_eV": 1.05, "below_conduction_band_eV": 0.78}, {"charges": "-1/-3", "above_valence_band_eV": 1.65, "below_conduction_band_eV": 0.18}], "formation_energy_with_fermi_level_at_valence_band_top_eV": {"+5": -2.89, "+4": -2.03, "+3": -1.67, "+1": 0.25, "0": 1.65, "-1": 2.35, "-2": 4.46, "-3": 5.66}, "formation_energy_with_fermi_level_in_mid_gap_eV": 1.07, "growth_for_these_energies": {"favours_the_defect": "most", "chemical_potentials_from_elements_at_0_K_eV": {"P": 0.0}, "in_equilibrium_with": ["elemental P"]}}, "bader_charges": {"method": "Bader's partition of r²SCAN+rVV10's density in our DFT code, on VASP's structures and spins, in units of e. They are usually much smaller than formal charges.", "by_the_cell's_charge": {"+5": {"guest": 1.62, "nearest_neighbours": [{"element": "S", "count": 4, "mean_charge": -0.74, "in_the_perfect_crystal": -0.85}]}, "+3": {"guest": 0.9, "nearest_neighbours": [{"element": "S", "count": 3, "mean_charge": -0.7, "in_the_perfect_crystal": -0.84}]}, "+1": {"nearest_neighbours": [{"element": "S", "count": 2, "mean_charge": -0.79, "in_the_perfect_crystal": -0.84}]}, "−1": {"guest": -0.07, "nearest_neighbours": [{"element": "S", "count": 1, "mean_charge": -0.88, "in_the_perfect_crystal": -0.88}]}, "−3": {"guest": -0.18, "nearest_neighbours": [{"element": "S", "count": 1, "mean_charge": -0.8, "in_the_perfect_crystal": -0.83}]}}}, "second_code": {"method": "Our DFT code repeated the stable states in r²SCAN+rVV10 as single points on VASP's structures and spins, with its own PAW files and its own energies of the elements. It then searched each for a lower electronic state, with the spin free and the atoms held. The structures, the band edges, any change in a larger supercell and any hydrogen-like estimate are taken from the first calculation, so those aren't checked.", "levels_above_valence_band": {"(+5/+3)": {"VASP_eV": 0.61, "dft_eV": 0.61, "difference_as_percent_of_the_gap": 0.1}, "(+3/+1)": {"difference_as_percent_of_the_gap": 0.0}, "(+1/−1)": {"VASP_eV": 1.05, "dft_eV": 1.05, "difference_as_percent_of_the_gap": 0.1}, "(−1/−3)": {"VASP_eV": 1.65, "dft_eV": 1.65, "difference_as_percent_of_the_gap": -0.1}}, "formation_energy_from_the_elements_in_mid_gap": {"VASP_eV": 1.04, "dft_eV": 1.07, "difference_as_percent": 2.5}, "search_by_charge": {"+5": "It found no state more than 0.05 eV lower.", "+3": "It found no state more than 0.05 eV lower.", "+1": "It found no state more than 0.05 eV lower.", "−1": "It found no state more than 0.05 eV lower.", "−3": "It found no state more than 0.05 eV lower."}}, "g0w0": {"method": "Our DFT code ran G₀W₀ from r²SCAN, without spin–orbit coupling, on the host's own cell, with a k-mesh of 4×2×2, and on the defect's closed shells, with the supercell's 60 sites and one k-point. A closed shell's quasiparticle gives the level with the atoms held, and our own code corrects that for the cell's size, taking its charge as a point. VASP's energy of the relaxation that follows is added where an electron leaves, and subtracted where one arrives. A level that takes several electrons at once is the mean of its steps. These levels weren't converged in the cell's size or checked against measurements, and a d or f level can depend strongly on the functional from which G₀W₀ starts.", "host's_gap_eV": 1.91, "levels": {"(+1/−1)": {"r²SCAN+rVV10's_level_as_percent_of_HSE06's_gap": 58, "G₀W₀'s_level_above_its_valence_band_eV": 1.08, "as_percent_of_its_gap": 57, "steps": [{"from_charge": 1, "to_charge": 0, "G₀W₀'s_level_with_the_atoms_held_eV": 2.02, "r²SCAN+rVV10's_relaxation_energy_eV": 0.68, "change_in_a_larger_supercell_eV": 0.17}, {"from_charge": -1, "to_charge": 0, "G₀W₀'s_level_with_the_atoms_held_eV": 0.41, "r²SCAN+rVV10's_relaxation_energy_eV": 0.25}]}}}}, "HSE06": {"method": {"name": "HSE06 supercell at one k-point, with the atoms relaxed from where r²SCAN+rVV10 left them after a search in PBEsol, and corrected for its size, with r²SCAN+rVV10's changes of energy in a larger supercell of 120 atoms at four k-points", "program": "Our DFT code, after the semilocal runs in VASP 6.6.1, with our own scripts for the search, the relaxations and the size correction", "known_error": "As it's run here, against 9 measured levels of interstitials (all in Si or Ge), this method was 0.13 eV off on average, or 12% of the gap (28% at worst), where guessing mid-gap is 26% off. Any that it didn't find in the gap (2) count as at its edge. That missed our pass mark, since it lacked over a fifth of the levels. It gave no value for 1 more. The tests of the method as it's run here weren't blind: the calculation, and our rules for which values count, were refined after results on those cases had been seen, though nothing was fitted to them."}, "values": {"host_band_gap_eV": 1.84, "stable_charges": [5, 3, 1, -1, -3], "transition_levels": [{"charges": "+5/+3", "above_valence_band_eV": 0.67, "below_conduction_band_eV": 1.17}, {"charges": "+3/+1", "above_valence_band_eV": 0.98, "below_conduction_band_eV": 0.86}, {"charges": "+1/-1", "above_valence_band_eV": 1.11, "below_conduction_band_eV": 0.72}, {"charges": "-1/-3", "above_valence_band_eV": 1.61, "below_conduction_band_eV": 0.23}]}}, "DD-RSH-CAM": {"method": {"name": "DD-RSH-CAM supercell at one k-point, with the atoms relaxed from where r²SCAN+rVV10 left them after a search in PBEsol, and corrected for its size, with r²SCAN+rVV10's changes of energy in a larger supercell of 120 atoms at four k-points", "program": "Our DFT code, after the semilocal runs in VASP 6.6.1, with our own scripts for the search, the relaxations and the size correction", "known_error": "As it's run here, against 9 measured levels of interstitials (all in Si or Ge), this method was 0.23 eV off on average, or 20% of the gap (54% at worst), and mostly too high, where guessing mid-gap is 26% off. Any that it didn't find in the gap (2) count as at its edge. That missed our pass mark, since it lacked over a fifth of the levels. It gave no value for 1 more. The tests of the method as it's run here weren't blind: the calculation, and our rules for which values count, were refined after results on those cases had been seen, though nothing was fitted to them."}, "values": {"host_band_gap_eV": 1.81, "stable_charges": [5, 3, 1, -1, -3], "transition_levels": [{"charges": "+5/+3", "above_valence_band_eV": 0.66, "below_conduction_band_eV": 1.15}, {"charges": "+3/+1", "above_valence_band_eV": 0.98, "below_conduction_band_eV": 0.83}, {"charges": "+1/-1", "above_valence_band_eV": 1.11, "below_conduction_band_eV": 0.7}, {"charges": "-1/-3", "above_valence_band_eV": 1.61, "below_conduction_band_eV": 0.2}]}}}, "formation_energy_from_the_elements_in_mid_gap": {"about": "The guest comes from its element at 0 K, and any atom that it replaces returns to its own, so no compound limits their chemical potentials. The Fermi level is in the middle of HSE06's gap, and each method has its own lowest charge there. The elements have r²SCAN's structures and magnetic orders in each method, but for weak moments and moves worth under 0.05 eV, and any change that r²SCAN found in a larger supercell is added in each. Unless it's noted otherwise, the r²SCAN and rev-vdW-DF2 values are VASP's, shifted by our DFT code's difference from it on single points in r²SCAN. The HSE06 value comes from the same code and supercells as its levels, with no dispersion forces. The rev-vdW-DF2 value comes from single points in VASP on r²SCAN's structures and spins, at each charge within 0.5 eV of the lowest in r²SCAN. HSE06's and rev-vdW-DF2's formation energies haven't been checked against measurements.", "r²SCAN+rVV10": {"program": "VASP, shifted towards our DFT code", "charge": 3, "energy_eV": 1.07}, "HSE06": {"program": "our DFT code", "charge": 3, "energy_eV": 1.09, "by_charge_with_fermi_level_at_valence_band_top_eV": {"+5": -3.01, "+3": -1.67, "−1": 2.52, "−3": 5.73}}, "rev-vdW-DF2": {"program": "VASP, shifted towards our DFT code", "charge": 3, "energy_eV": 1.0}}, "explaining_quantities": {"about": "These are for the first supercell, and the charges that came out stable, except those whose energy is only an estimate. Each functional relaxes from the last one's structure, and stops once it's predicted to gain under 8 meV more (16 in r²SCAN, after its first step), so distances may be a few hundredths of an Å off its own minimum, or still the last one's. One k-point can split bonds that should be equal, by as much as 6% for a soft centre in a narrow gap, and so a splitting of that size doesn't show a real distortion. A guest's move off its site may be false too. Orbitals are Kohn–Sham ones at the supercell's one k-point, which misses the band edges, and count from that functional's own valence-band top with no correction for the cell's charge, so they aren't transition levels. The nearest atoms needn't all be bonded.", "host_band_edges_on_r²SCAN+rVV10's_structure_with_the_mean_potentials_aligned": {"r²SCAN+rVV10": {"valence_band_top_eV": 0.0, "conduction_band_bottom_eV": 1.45}, "HSE06": {"valence_band_top_eV": -0.23, "conduction_band_bottom_eV": 1.6}}, "host_static_permittivity_in_r²SCAN_principal_values": [11.1, 76.5, 126.2], "r²SCAN+rVV10": {"moments_and_shares": "within VASP's atomic spheres", "by_charge": {"+5": {"nearest_atoms_Å": {"S": [1.98, 2.05, 2.05, 2.14]}, "largest_move_of_a_host_atom_Å": 1.4, "the_cell's_moment_μB": 0, "highest_filled_orbital": {"eV": -0.15, "percent_on_the_guest": 0}, "lowest_empty_orbital": {"eV": 1.43, "percent_on_the_guest": 3}}, "+3": {"nearest_atoms_Å": {"S": [2.06, 2.09, 2.09], "Sb": [2.65]}, "largest_move_of_a_host_atom_Å": 1.61, "the_cell's_moment_μB": 0, "highest_filled_orbital": {"eV": 0.06, "percent_on_the_guest": 4}, "lowest_empty_orbital": {"eV": 1.55, "percent_on_the_guest": 1}}, "+1": {"nearest_atoms_Å": {"S": [2.07, 2.08, 2.87], "Sb": [2.56]}, "largest_move_of_a_host_atom_Å": 1.12, "the_cell's_moment_μB": 0, "highest_filled_orbital": {"eV": 0.26, "percent_on_the_guest": 12}, "lowest_empty_orbital": {"eV": 1.56, "percent_on_the_guest": 6}}, "-1": {"nearest_atoms_Å": {"S": [2.03], "Sb": [2.53, 2.6, 2.61]}, "largest_move_of_a_host_atom_Å": 1.48, "the_cell's_moment_μB": 0, "highest_filled_orbital": {"eV": 0.37, "percent_on_the_guest": 10}, "lowest_empty_orbital": {"eV": 1.75, "percent_on_the_guest": 0}}, "-3": {"nearest_atoms_Å": {"S": [2.07], "Sb": [2.54, 2.58, 2.62]}, "largest_move_of_a_host_atom_Å": 1.52, "the_cell's_moment_μB": 0, "highest_filled_orbital": {"eV": 0.19, "percent_on_the_guest": 5}, "lowest_empty_orbital": {"eV": 1.69, "percent_on_the_guest": 0}}}}, "HSE06": {"moments_and_shares": "Hirshfeld's and Voronoi's, in our DFT code", "by_charge": {"+5": {"nearest_atoms_Å": {"S": [1.98, 2.03, 2.07, 2.12]}, "largest_move_of_a_host_atom_Å": 1.42, "the_cell's_moment_μB": 0, "highest_filled_orbital": {"eV": -0.18, "percent_on_the_guest": 0}, "lowest_empty_orbital": {"eV": 1.98, "percent_on_the_guest": 1}}, "+3": {"nearest_atoms_Å": {"S": [2.05, 2.08, 2.08], "Sb": [2.62]}, "largest_move_of_a_host_atom_Å": 1.6, "the_cell's_moment_μB": 0, "highest_filled_orbital": {"eV": 0.01, "percent_on_the_guest": 4}, "lowest_empty_orbital": {"eV": 1.96, "percent_on_the_guest": 2}}, "+1": {"nearest_atoms_Å": {"S": [2.07, 2.08, 2.87], "Sb": [2.55]}, "largest_move_of_a_host_atom_Å": 1.16, "the_cell's_moment_μB": 0, "highest_filled_orbital": {"eV": 0.24, "percent_on_the_guest": 14}, "lowest_empty_orbital": {"eV": 2.05, "percent_on_the_guest": 5}}, "-1": {"nearest_atoms_Å": {"S": [2.03], "Sb": [2.51, 2.6, 2.61]}, "largest_move_of_a_host_atom_Å": 1.48, "the_cell's_moment_μB": 0, "highest_filled_orbital": {"eV": 0.41, "percent_on_the_guest": 12}, "lowest_empty_orbital": {"eV": 2.17, "percent_on_the_guest": 0}}, "-3": {"nearest_atoms_Å": {"S": [2.06], "Sb": [2.53, 2.56, 2.61]}, "largest_move_of_a_host_atom_Å": 1.55, "the_cell's_moment_μB": 0, "highest_filled_orbital": {"eV": 0.12, "percent_on_the_guest": 6}, "lowest_empty_orbital": {"eV": 2.13, "percent_on_the_guest": 1}}}}, "DD-RSH-CAM": {"moments_and_shares": "Hirshfeld's and Voronoi's, in our DFT code", "by_charge": {"+5": {"nearest_atoms_Å": {"S": [1.98, 2.03, 2.06, 2.12]}, "largest_move_of_a_host_atom_Å": 1.42, "the_cell's_moment_μB": 0, "highest_filled_orbital": {"eV": -0.19, "percent_on_the_guest": 0}, "lowest_empty_orbital": {"eV": 1.94, "percent_on_the_guest": 1}}, "+3": {"nearest_atoms_Å": {"S": [2.05, 2.08, 2.08], "Sb": [2.62]}, "largest_move_of_a_host_atom_Å": 1.6, "the_cell's_moment_μB": 0, "highest_filled_orbital": {"eV": 0.0, "percent_on_the_guest": 4}, "lowest_empty_orbital": {"eV": 1.94, "percent_on_the_guest": 2}}, "+1": {"nearest_atoms_Å": {"S": [2.07, 2.08, 2.87], "Sb": [2.56]}, "largest_move_of_a_host_atom_Å": 1.16, "the_cell's_moment_μB": 0, "highest_filled_orbital": {"eV": 0.22}, "lowest_empty_orbital": {"eV": 2.02, "percent_on_the_guest": 5}}, "-1": {"nearest_atoms_Å": {"S": [2.03], "Sb": [2.52, 2.6, 2.61]}, "largest_move_of_a_host_atom_Å": 1.47, "the_cell's_moment_μB": 0, "highest_filled_orbital": {"eV": 0.39, "percent_on_the_guest": 12}, "lowest_empty_orbital": {"eV": 2.15, "percent_on_the_guest": 0}}, "-3": {"nearest_atoms_Å": {"S": [2.06], "Sb": [2.54, 2.56, 2.62]}, "largest_move_of_a_host_atom_Å": 1.56, "the_cell's_moment_μB": 0, "highest_filled_orbital": {"eV": 0.12, "percent_on_the_guest": 6}, "lowest_empty_orbital": {"eV": 2.11, "percent_on_the_guest": 1}}}}}, "structure": {"host": {"relaxed_in": "r²SCAN+rVV10", "relaxed_by": "our DFT code", "cell": {"a": 11.467, "b": 3.841, "c": 11.223}, "sites": [["Sb", "4c", 0.029, 0.25, 0.1735], ["Sb", "4c", 0.3524, 0.25, 0.9652], ["S", "4c", 0.0497, 0.25, 0.6223], ["S", "4c", 0.2047, 0.25, 0.3092], ["S", "4c", 0.3759, 0.25, 0.561]], "starting_structure": "a calculated one from the Materials Project"}, "defect_in_r²SCAN+rVV10": {"supercell_vectors_Å": [[0.0, 0.0, -11.223], [0.0, -11.467, 0.0], [-11.522, 0.0, 0.0]], "the_16_nearest_atoms_from_the_guest_by_charge_Å": {"+5": [["S", -1.52, 1.17, 0.49], ["S", 0.08, -1.87, 0.84], ["S", 1.88, 0.83, 0.03], ["S", -0.09, -0.37, -2.11], ["Sb", 2.39, -1.54, -1.12], ["Sb", -2.04, -1.93, -1.61], ["Sb", 0.14, 0.86, 3.38], ["S", 0.18, 3.68, -1.65], ["S", -3.57, -2.04, 1.23], ["Sb", -3.68, 0.22, 2.22], ["S", -3.66, -0.17, -2.44], ["S", -1.75, -0.85, 4.08], ["S", 3.95, -2.0, 1.09], ["Sb", -1.76, -3.08, 2.91], ["Sb", -1.83, 2.55, -3.38], ["S", -1.72, 2.95, 3.2]], "+3": [["S", 0.0, 2.05, -0.16], ["S", 1.7, -0.78, -0.94], ["S", -1.71, -0.78, -0.93], ["Sb", 0.02, -0.75, 2.54], ["Sb", 1.92, 1.36, -2.52], ["Sb", -1.95, 1.37, -2.52], ["S", 2.01, 0.94, 2.78], ["S", -2.0, 0.94, 2.8], ["S", -0.02, 0.23, -3.73], ["S", 1.82, -2.85, 2.14], ["Sb", -3.88, -0.18, 0.98], ["S", -1.81, -2.87, 2.14], ["Sb", 3.9, -0.17, 0.99], ["Sb", -1.95, 3.24, 1.78], ["Sb", 1.95, 3.25, 1.8], ["S", -3.81, 2.07, -0.03]], "+1": [["S", 1.91, -0.24, -0.77], ["S", -0.17, 0.72, 1.94], ["Sb", -1.14, -2.29, 0.12], ["S", -2.72, -0.51, -0.74], ["Sb", -0.4, 2.34, -1.94], ["S", 1.54, 3.36, -0.17], ["S", -0.42, -3.14, -2.17], ["Sb", 3.44, -1.63, 0.61], ["S", 1.45, -2.44, 2.81], ["S", -2.28, 3.33, -0.12], ["S", 3.45, 0.43, 2.11], ["Sb", 1.51, -0.19, 3.81], ["S", 1.54, 1.57, -3.66], ["Sb", 1.6, -2.04, -3.57], ["S", -2.34, -2.44, 2.84], ["Sb", 3.44, 2.3, -1.91]], "-1": [["S", -0.04, 0.54, -1.96], ["Sb", -0.02, -2.49, 0.46], ["Sb", -1.92, 1.16, 1.31], ["Sb", 1.95, 1.15, 1.3], ["S", 1.96, -1.1, 2.39], ["S", -1.96, -1.09, 2.4], ["S", 0.01, 1.84, 3.1], ["S", 1.85, -2.92, -1.26], ["S", -1.88, -2.91, -1.26], ["Sb", 1.93, -0.95, -3.0], ["S", -0.02, 3.69, 0.05], ["Sb", -2.01, -0.95, -2.99], ["S", 3.79, 0.05, -0.45], ["S", -3.8, 0.06, -0.43], ["S", 1.98, 2.87, -2.72], ["Sb", 0.0, -0.28, 4.43]], "-3": [["S", 0.89, 1.7, 0.79], ["Sb", -1.97, 0.87, -1.34], ["Sb", 1.86, -0.26, -1.77], ["Sb", 0.13, -1.83, 1.87], ["S", -1.79, -2.43, -0.71], ["S", 2.07, -2.51, -0.71], ["S", -1.67, -0.39, 2.92], ["Sb", -0.49, 3.4, -0.41], ["S", 2.04, -0.49, 2.89], ["S", 0.16, -1.32, -3.45], ["S", 0.17, 2.5, -2.74], ["S", -3.83, 0.74, 0.33], ["S", 3.94, 0.46, 0.09], ["Sb", 0.02, -3.48, -2.23], ["Sb", -3.65, -1.43, 1.66], ["S", -1.92, 3.42, 2.27]]}}}, "notes": {"on all the methods": ["Charges from +5 to −3 were calculated, in a supercell of 60 atoms whose images lie 11.2 Å apart. There, at one mean-value k-point, away from Γ, VASP relaxed 282 defect structures with PBEsol, and then, with r²SCAN+rVV10, the best at each charge that the defect held. A relaxation stops, often at its first step in the second functional, once it is predicted to gain under 4 meV more in the first or 8 meV in the second (16 after its first step), and that gain is counted. One that runs out of steps may have up to 50 meV left. The size correction (after Kumagai and Oba) uses a static permittivity of 11 to 126 by axis. Of the structures in PBEsol, 180 began from random places, at charges of +5, +4, +3, +1, 0, −1, −2 and −3, and 33 of these came to no usable end. An earlier best structure at each such charge was also relaxed further in PBEsol, towards a tolerance of 0.2 meV. Where PBEsol left other forms near the best there, the lowest few were relaxed in r²SCAN+rVV10 too. Last, ten in PBEsol began from the best structure of a nearby charge. That stage, with its finds carried to nearby charges, lowered the first supercell's own state by 0.45 eV at −2 and 0.28 eV at −3. Since the first supercell's size can decide between close structures, six more of them, at charges of +5, +3 and −3, were relaxed in r²SCAN+rVV10 in a larger one too. So was one that came of relaxing a winner's structure at a nearby charge in the first supercell, at a charge of +4. For the charge +5 such a structure lies 0.31 eV (17% of HSE06's gap) below the earlier choice there, and 0.42 eV above it in the first supercell. It takes that one's place in both cells. A structure that was replaced didn't go on to the hybrids, in which it could be the lower.", "Only its likeliest places and some random ones were calculated, so a lower one may have been missed.", "A guest that takes a host atom's site, and leaves that atom between the others, can count as this defect too, but the search often misses such forms. The values aren't compared with those of the two as separate defects, which may cost less.", "Only the nearest neighbours are listed, so longer bonds may be left out.", "Every value leaves out spin–orbit coupling, which in r²SCAN+rVV10 narrows the host's gap by 0.06 eV (4%).", "The host was relaxed with its symmetry kept. On a coarser k-mesh that both codes took, VASP's gap with the supercell's PAW files differs from our DFT code's in HSE06 by −0.042 eV (−2.3%), and in DD-RSH-CAM by −0.082 eV (−4.5%). The conduction-band bottom is set by our DFT code's gap, so depths below it from VASP's cells would change by as much against VASP's own.", "DD-RSH-CAM's share of exact exchange comes from the electronic permittivity in r²SCAN, and wasn't made self-consistent. Fitted to the screening in the random-phase approximation on r²SCAN's bands, its inverse range is 1.24 Å⁻¹.", "The search can still miss a lower structure. In 91 settled defects of a random sample, twelve further random starting structures at each charge that they held lowered the least energy at some Fermi level by over 0.1 eV in 11, in r²SCAN's first supercell. The median of those falls was 0.4 eV (17% of the gap), and the largest 1.9 eV. Counting unstable charges too, 27 of 424 states fell by over 0.1 eV. This record's search had one more round than was tested there, and how often that still misses a structure wasn't measured.", "At a charge of −2 and −3, the search's last stage replaced its earlier state, for a gain of under 0.5 eV. That earlier state could still be the lower in a larger supercell or a hybrid.", "To scale any error here, 0.1 eV is 5.5% of this crystal's gap in HSE06. The tests and other runs of ours that the methods' notes cite mostly used earlier builds of the programs."], "on r²SCAN+rVV10": ["Aligned by the mean electrostatic potential, HSE06's valence-band top lies 0.23 eV below r²SCAN+rVV10's, and its conduction-band bottom 0.15 eV above r²SCAN+rVV10's, whose gap is 1.45 eV with the supercell's settings. Unless it is said below, a deep level stays put while those edges move, so its depth changes by that edge's shift.", "With r²SCAN+rVV10, VASP also relaxed the states that are stable or nearly so in a larger supercell, of 120 atoms whose images lie 16.0 Å apart, and corrected them likewise. That changed their energies by +0.14 eV at +5, +0.52 eV at +4, +0.22 eV at +3, +0.16 eV at +2, −0.17 eV at +1, 0.00 eV at 0, 0.00 eV at −1, +0.24 eV at −2 and +0.33 eV at −3. In that cell they and the perfect crystal were last relaxed with four k-points in place of one, which by itself changed their energies by up to 0.02 eV, except that a state with a trapped or a widely spread carrier kept one, and takes that change from a state without it. The results include those changes, while the structures and the relaxation that follows a capture are the first cell's. Any other charge takes the change of the nearest one that was repeated, or of that one's earlier structure where the larger cell chose another. Counting from the valence-band top, and with the structures that the larger cell chose, the first cell alone gave (+5/+4) at 0.49 eV; (+4/+3) at 0.65 eV; (+3/−1) at 1.06 eV; (−1/−3) at 1.48 eV. A still larger cell might move (+3/+1), (−1/−3) and the formation energy by up to as much again, either way.", "The level (+5/+3) takes more than one electron at once (negative U), and there the charge +4 lies 0.26 eV higher. The level (+3/+1) takes more than one electron at once (negative U), and there the charge +2 lies 0.84 eV higher by a hydrogen-like estimate. The level (+1/−1) takes more than one electron at once (negative U), and there the charge 0 lies 0.34 eV higher. The level (−1/−3) takes more than one electron at once (negative U), and there the charge −2 lies 0.45 eV higher.", "At a charge of −3, it has 1 S at 2.07 Å, and one S atom has moved 1.5 Å away from it. At a charge of −1, it has 1 S at 2.03 Å, and one S atom has moved 1.5 Å away from it. At a charge of +1, it has 2 S at 2.08 Å, and one Sb atom has moved 1.1 Å away from it. At a charge of +3, it has 3 S at 2.06 to 2.09 Å, and one Sb atom has moved 1.6 Å away from it. At a charge of +5, it has 4 S at 1.98 to 2.14 Å, and one Sb atom has moved 1.4 Å away from it.", "At a charge of +5 the defect can capture an electron from the conduction-band bottom, which frees 0.96 eV. Its luminescence isn't settled, since in one parabola the forces would account for under half of the relaxation within the cell (as where a bond forms or breaks, or more rarely where one k-point sets the two states' unlike orientations apart in energy). The atoms then move, by 13.2 amu^½ Å in mass-weighted distance. Any error in HSE06's gap passes into these energies. This capture is at the level (+5/+4), 0.86 eV above the valence-band top and 0.96 eV below the conduction-band bottom. That isn't among the levels above, since the state at a charge of +4 misses being stable by 0.26 eV where it comes nearest. In that state, with one unpaired electron and 42% of the atoms' spin on one Sb, two S and one P, it has 3 S at 2.05 to 2.07 Å, and one Sb atom has moved 1.6 Å away from it.", "That near the conduction-band bottom, and at so high a charge, (−1/−3) may not lie in the gap at all, given the error of the correction for the cell's size. At a charge of +5 the correction for the cell's size is 0.4 eV. It takes the charge as a point, and hasn't been tested here at so high a charge, so what rests on that state is less sure than usual.", "With the Fermi level less than 0.58 eV above the valence-band top its energy is below zero, so it would form until it had pushed the Fermi level back.", "The chemical potentials rest on energies at 0 K in r²SCAN+rVV10, by our DFT code, of the elements, the host and any competing phases, each relaxed within its symmetry and searched for lower magnetic states in small cells. Those phases were picked from lists of known and predicted crystals by earlier calculations and learned potentials' estimates, so one may have been missed. Unmeasured cells that seem to be only the host with a little of the guest weren't counted."], "on HSE06": ["Our DFT code then relaxed the perfect cell and nine of the defect's structures in HSE06, on the same lattice but without dispersion forces. The perfect cell's atoms moved by up to 0.03 Å, which gained 0.14 eV, and the defect's structures were given the same moves beforehand. The valence-band top and the gap of 1.84 eV are HSE06's by our DFT code for the crystal's own cell, whose atoms were relaxed likewise, but on a k-mesh and with its symmetry kept. That widened the gap by 0.01 eV.", "At each structure's end our DFT code searched for a lower electronic state, with the net spin free. The atoms were held in that search, so it can miss a state that is lower only once they have moved. For the states that count it found none more than 0.03 eV lower.", "With r²SCAN+rVV10, VASP also relaxed the states that are stable or nearly so in a larger supercell, of 120 atoms whose images lie 16.0 Å apart, and corrected them likewise. That changed their energies by +0.14 eV at +5, +0.52 eV at +4, +0.22 eV at +3, +0.16 eV at +2, −0.17 eV at +1, 0.00 eV at 0, 0.00 eV at −1, +0.24 eV at −2 and +0.33 eV at −3. In that cell they and the perfect crystal were last relaxed with four k-points in place of one, which by itself changed their energies by up to 0.02 eV, except that a state with a trapped or a widely spread carrier kept one, and takes that change from a state without it. HSE06 wasn't run in that cell, and its energies at those charges are given the same changes. A still larger cell might move a level by up to as much again, either way. Any other charge takes the change of the nearest one that was repeated, or of that one's earlier structure where the larger cell chose another.", "As the Fermi level rises through the gap, the defect's charge goes from +5 to +3, then +1, then −1, then −3. (+5/+3) lies 0.67 eV above the valence-band top and 1.17 eV below the conduction-band bottom. It takes more than one electron at once (negative U), and there the charge +4 lies 0.40 eV higher. (+3/+1) lies 0.98 eV above the valence-band top and 0.86 eV below the conduction-band bottom. It takes more than one electron at once (negative U), and there the charge +2 lies 0.79 eV higher. (+1/−1) lies 1.11 eV above the valence-band top and 0.72 eV below the conduction-band bottom. It takes more than one electron at once (negative U), and there the charge 0 lies 0.49 eV higher. (−1/−3) lies 1.61 eV above the valence-band top and 0.23 eV below the conduction-band bottom. It takes more than one electron at once (negative U), and there the charge −2 lies 0.50 eV higher.", "Counting from the valence-band top, the study from r²SCAN+rVV10's energies, in HSE06's gap of 1.83 eV on r²SCAN's structure, has (+5/+3) at 0.61 eV; (+3/+1) at 0.96 eV; (+1/−1) at 1.05 eV; (−1/−3) at 1.65 eV.", "At a charge of −3, it has 1 S at 2.06 Å, and one S atom has moved 1.5 Å away from it. At a charge of −1, it has 1 S at 2.03 Å, and one S atom has moved 1.5 Å away from it. At a charge of +1, it has 2 S at 2.07 Å, and one Sb atom has moved 1.2 Å away from it. At a charge of +3, it has 3 S at 2.05 to 2.08 Å, and one Sb atom has moved 1.6 Å away from it. At a charge of +5, it has 4 S at 1.98 to 2.12 Å, and one Sb atom has moved 1.4 Å away from it.", "The defect's own relaxation in HSE06 gained 0.13 eV at +5, 0.05 eV at +4, 0.03 eV at +3, 0.05 eV at +2, 0.04 eV at +1, 0.03 eV at 0, 0.04 eV at −1, 0.08 eV at −2 and 0.12 eV at −3.", "The following capture's numbers are only for information, and aren't settled, since one of its two states isn't counted as stable. At a charge of +4 the defect can capture a hole from the valence-band top, which frees 1.07 eV. The atoms then move, by 15.1 amu^½ Å in mass-weighted distance, and give 0.33 eV to phonons, so the emission peaks at 0.74 eV. Of that relaxation, 0.03 eV is the correction for the cell's size, mostly for the ions' polarisation beyond it. The motion and its forces are only those within the cell. By the forces that set off that motion, the phonons' mean energy is 26 meV, and so the Huang–Rhys factor is 13. That makes the band 0.21 eV wide at half its height in the cold, and 0.32 eV at 300 K. The two states' parabolas cross 0.42 eV up, which is the classical barrier to capture without light. Any error in HSE06's gap passes into these energies. The two charges' structures weren't found in matching places and orientations, and copies that are alike in the crystal can differ in energy in this supercell at its one k-point. So the final state was relaxed again from its copy nearest the initial structure, and ended 0.08 eV higher. The forces lead towards that copy, so the relaxation and distance above are to it. This capture is at the level (+5/+4), 1.07 eV above the valence-band top and 0.77 eV below the conduction-band bottom. That isn't among the levels above, since the state at a charge of +4 misses being stable by 0.40 eV where it comes nearest. In that state, with one unpaired electron and 40% of the atoms' spin on three S and one Sb, it has 3 S at 2.03 to 2.06 Å, and one Sb atom has moved 1.6 Å away from it.", "That near the conduction-band bottom, and at so high a charge, (−1/−3) may not lie in the gap at all, given the error of the correction for the cell's size. At a charge of +5 the correction for the cell's size is −0.3 eV. It takes the charge as a point, and hasn't been tested here at so high a charge, so what rests on that state is less sure than usual."], "on DD-RSH-CAM": ["Our DFT code then relaxed the perfect cell and nine of the defect's structures in DD-RSH-CAM, on the same lattice but without dispersion forces. The perfect cell's atoms moved by up to 0.03 Å, which gained 0.10 eV, and the defect's structures were given the same moves beforehand. The valence-band top and the gap of 1.81 eV are DD-RSH-CAM's by our DFT code for the crystal's own cell, whose atoms were relaxed likewise, but on a k-mesh and with its symmetry kept. That widened the gap by 0.01 eV. DD-RSH-CAM's share of exact exchange falls from 100% at short range to 9% at long range, which is the inverse of the crystal's electronic permittivity, and is half way between at 0.4 Å.", "At each structure's end our DFT code searched for a lower electronic state, with the net spin free. The atoms were held in that search, so it can miss a state that is lower only once they have moved. For the states that count it found none more than 0.03 eV lower.", "With r²SCAN+rVV10, VASP also relaxed the states that are stable or nearly so in a larger supercell, of 120 atoms whose images lie 16.0 Å apart, and corrected them likewise. That changed their energies by +0.14 eV at +5, +0.52 eV at +4, +0.22 eV at +3, +0.16 eV at +2, −0.17 eV at +1, 0.00 eV at 0, 0.00 eV at −1, +0.24 eV at −2 and +0.33 eV at −3. In that cell they and the perfect crystal were last relaxed with four k-points in place of one, which by itself changed their energies by up to 0.02 eV, except that a state with a trapped or a widely spread carrier kept one, and takes that change from a state without it. DD-RSH-CAM wasn't run in that cell, and its energies at those charges are given the same changes. A still larger cell might move a level by up to as much again, either way. Any other charge takes the change of the nearest one that was repeated, or of that one's earlier structure where the larger cell chose another.", "As the Fermi level rises through the gap, the defect's charge goes from +5 to +3, then +1, then −1, then −3. (+5/+3) lies 0.66 eV above the valence-band top and 1.15 eV below the conduction-band bottom. It takes more than one electron at once (negative U), and there the charge +4 lies 0.38 eV higher. (+3/+1) lies 0.98 eV above the valence-band top and 0.83 eV below the conduction-band bottom. It takes more than one electron at once (negative U), and there the charge +2 lies 0.74 eV higher. (+1/−1) lies 1.11 eV above the valence-band top and 0.70 eV below the conduction-band bottom. It takes more than one electron at once (negative U), and there the charge 0 lies 0.46 eV higher. (−1/−3) lies 1.61 eV above the valence-band top and 0.20 eV below the conduction-band bottom. It takes more than one electron at once (negative U), and there the charge −2 lies 0.49 eV higher.", "Counting from the valence-band top, the study from r²SCAN+rVV10's energies, in HSE06's gap of 1.8 eV, has (+5/+3) at 0.61 eV; (+3/+1) at 0.96 eV; (+1/−1) at 1.05 eV; (−1/−3) at 1.65 eV. That puts (+5/+3) 1.22 eV, (+3/+1) 0.86 eV, (+1/−1) 0.78 eV and (−1/−3) 0.18 eV below HSE06's conduction-band bottom.", "At a charge of −3, it has 1 S at 2.06 Å, and one S atom has moved 1.6 Å away from it. At a charge of −1, it has 1 S at 2.03 Å, and one S atom has moved 1.5 Å away from it. At a charge of +1, it has 2 S at 2.07 Å, and one Sb atom has moved 1.2 Å away from it. At a charge of +3, it has 3 S at 2.05 to 2.08 Å, and one Sb atom has moved 1.6 Å away from it. At a charge of +5, it has 4 S at 1.98 to 2.12 Å, and one Sb atom has moved 1.4 Å away from it.", "The defect's own relaxation in DD-RSH-CAM gained 0.10 eV at +5, 0.04 eV at +4, 0.03 eV at +3, 0.04 eV at +2, 0.03 eV at +1, 0.02 eV at 0, 0.03 eV at −1, 0.05 eV at −2 and 0.09 eV at −3.", "The following capture's numbers are only for information, and aren't settled, since one of its two states isn't counted as stable. At a charge of +4 the defect can capture a hole from the valence-band top, which frees 1.03 eV. The atoms then move, by 14.8 amu^½ Å in mass-weighted distance, and give 0.27 eV to phonons, so the emission peaks at 0.77 eV. Of that relaxation, 0.03 eV is the correction for the cell's size, mostly for the ions' polarisation beyond it. The motion and its forces are only those within the cell. By the forces that set off that motion, the phonons' mean energy is 27 meV, and so the Huang–Rhys factor is 9.8. That makes the band 0.20 eV wide at half its height in the cold, and 0.29 eV at 300 K. The two states' parabolas cross 0.55 eV up, which is the classical barrier to capture without light. Any error in DD-RSH-CAM's gap passes into these energies. The two charges' structures weren't found in matching places and orientations, and copies that are alike in the crystal can differ in energy in this supercell at its one k-point. So the final state was relaxed again from its copy nearest the initial structure, and ended 0.08 eV higher. The forces lead towards that copy, so the relaxation and distance above are to it. This capture is at the level (+5/+4), 1.03 eV above the valence-band top and 0.78 eV below the conduction-band bottom. That isn't among the levels above, since the state at a charge of +4 misses being stable by 0.38 eV where it comes nearest. In that state, with one unpaired electron and 40% of the atoms' spin on three S and one Sb, it has 3 S at 2.03 to 2.06 Å, and one Sb atom has moved 1.6 Å away from it.", "That near the conduction-band bottom, and at so high a charge, (−1/−3) may not lie in the gap at all, given the error of the correction for the cell's size. At a charge of +5 the correction for the cell's size is −0.3 eV. It takes the charge as a point, and hasn't been tested here at so high a charge, so what rests on that state is less sure than usual."]}, "run_times": ["HSE06 single point, with a search for lower states, in our DFT code, 2 runs (60 to 61 atoms): 93 to 132 s each on 8 vCPUs (AMD EPYC, Intel Xeon).", "HSE06 relaxation, with a search for lower states, in our DFT code (60 atoms): 11 s on one H100.", "HSE06 band edges of the host in our DFT code, 2 runs (20 atoms): 21 to 49 s each on 16 vCPUs (AMD EPYC, Intel Xeon).", "HSE06 relaxation of the host's own cell in our DFT code (20 atoms): 162 s on 8 vCPUs (Intel Xeon).", "HSE06 relaxation, with a search for lower states, in our DFT code, 11 runs (60 to 61 atoms): 208 to 1,136 s each on 8 vCPUs (AMD EPYC, Intel Xeon).", "DD-RSH-CAM single point, with a search for lower states, in our DFT code, 2 runs (60 to 61 atoms): 150 to 189 s each on 8 vCPUs (AMD EPYC, Intel Xeon).", "DD-RSH-CAM relaxation, with a search for lower states, in our DFT code, 11 runs (60 to 61 atoms): 157 to 1,707 s each on 8 vCPUs (AMD EPYC, Intel Xeon).", "DD-RSH-CAM band edges of the host in our DFT code, 2 runs (20 atoms): 25 to 55 s each on 16 vCPUs (AMD EPYC, Intel Xeon).", "DD-RSH-CAM relaxation of the host's own cell in our DFT code (20 atoms): 129 s on 8 vCPUs (AMD EPYC).", "HSE06 single point of a reference in our DFT code (4 atoms): 9 s on 8 vCPUs (AMD EPYC).", "r²SCAN+rVV10 single point, with a search for lower states, in our DFT code, 6 runs (60 to 61 atoms): 43 to 149 s each on 8 vCPUs (Intel Xeon).", "r²SCAN+rVV10 single point of a reference in our DFT code (4 atoms): 6 s on 8 vCPUs (Intel Xeon).", "G₀W₀ of the host in our DFT code (20 atoms): 67 s on 16 vCPUs (Intel Xeon).", "G₀W₀ of a doped supercell in our DFT code, 2 runs (61 atoms): 78 to 90 s each on 16 vCPUs (AMD EPYC, Intel Xeon)."]}